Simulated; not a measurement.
{"formula": "Tl2AgCu2F7", "space_group": "I4/mmm", "property": "electric field gradients and quadrupole couplings", "method": {"name": "r²SCAN+U (U = 3 eV on Cu)", "program": "dft", "known_error": "In our tests on 74 crystals, none a known magnet or with a U, 83 quadrupole couplings lay typically 10% from the measured ones, but small ones can be far off, and in four salts with nearly degenerate d orbitals Fe's Mössbauer splittings were mostly 1.6 to 3 times too large."}, "notes": ["The gradients are for atoms at rest. Vzz is the tensor's principal value of largest size. A coupling is the size of eQVzz/h, for the isotope's tabulated quadrupole moment Q (Stone, IAEA, INDC(NDS)-0833, 2021). A site's number counts its element's sites in the structure's order.", "Spin–orbit coupling is left out, which can move the gradients at and beside Tl. In our tests it moved some heavy elements' by next to nothing, and Bi's in Bi₂Se₃ by over half.", "We haven't compared a gradient at Tl with measurement, so the known error doesn't cover it.", "The gradients are those of the magnetic state, whose order, uneven filling of the orbitals or slight distortion can give a site a gradient or an asymmetry that the structure's symmetry forbids. Where it makes a site's atoms differ, the largest is given. An NQR line leaves out the hyperfine field of that order, which would split it.", "The remaining notes are on the crystal's structure and ground state.", "In our tests on five chlorides and bromides, the gap in r²SCAN with a U was up to 1.5 eV too narrow. We have tested no fluoride, whose gap may be several eV too narrow.", "r²SCAN+U can choose the wrong magnetic order, or give one to a crystal that really has none.", "Where Cu is beyond divalent, the gap and the moments can be false: r²SCAN with a U gave both to LaCuO₃, whose films are paramagnetic metals (Wang et al., arXiv:2504.07369, 2025)."], "caution": "The crystal's structure or ground state is in some doubt; see the notes after the results.", "values": {"sites": {"Tl": {"Vzz_1e21_V_per_m2": -0.39, "asymmetry": 0.0}, "Ag": {"Vzz_1e21_V_per_m2": 0.36, "asymmetry": 0.0}, "Cu": {"Vzz_1e21_V_per_m2": 28.3, "asymmetry": 0.0, "Vzz_axis": "along c (towards a neighbouring F)", "isotope": "63Cu", "quadrupole_coupling_size_MHz": 151, "highest_NQR_line_MHz": 75.3}, "F1": {"Vzz_1e21_V_per_m2": 14.1, "asymmetry": 0.0}, "F2": {"Vzz_1e21_V_per_m2": 8.29, "asymmetry": 0.0}, "F3": {"Vzz_1e21_V_per_m2": 6.22, "asymmetry": 0.23}}}, "structure": {"cell": {"a": 4.143, "c": 20.964}, "sites": [["Tl", "4e", 0, 0, 0.1787], ["Ag", "2a", 0, 0, 0], ["Cu", "4e", 0, 0, 0.4102], ["F", "2b", 0, 0, 0.5], ["F", "4e", 0, 0, 0.3206], ["F", "8g", 0, 0.5, 0.0862]], "relaxed_in": "r²SCAN+U (U = 3 eV on Cu)", "starting_structure": "a calculated one from the Alexandria database"}, "ground_state": {"method": "r²SCAN+U", "program": "dft", "energy_above_hull_meV_per_atom": 37, "magnetic_order": "antiferromagnetic"}, "notes_on_the_results": {"notes": ["By Löwdin's projections, Cu's d orbitals hold 9.15 electrons, and dxy + dx²−y² − (dxz + dyz)/2 − dz² is +0.80, with z along the axis of Vzz. These counts move charge from anions to cations, so they compare only between sites with like neighbours, and to about 0.03 electron. A positive imbalance makes Vzz more positive, but uneven p orbitals, which aren't counted, often outweigh it.", "The remaining notes are on the crystal's structure and ground state.", "The electrons with a U may settle in several states, and this is the lowest that a search found in this cell."]}, "run_times": {"this_property": ["r²SCAN+U single point with electric field gradients (24 atoms, 100 k-points, spin-polarised): 69 s on 16 vCPUs (Intel Xeon).", "r²SCAN+U single point (24 atoms, 100 k-points, spin-polarised): 59 s on 16 vCPUs (Intel Xeon).", "Together these used 34 vCPU-minutes."]}}